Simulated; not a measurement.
{"formula": "Hf3TiZn2", "space_group": "P4/mmm", "property": "orbital make-up of the electronic states", "method": {"name": "r²SCAN, with Löwdin's projections of the states", "program": "our DFT code", "known_error": "In our tests on 61 crystals, our DFT code and VASP agreed within 0.05 eV on a centre and 1 point on a share nine times in ten, but another choice of orbitals often changes a share by 10 to 60% of itself, and typically moves a centre by 0.1 eV, or by 0.3 for an early metal's d and 0.7 for a metal's p."}, "notes": ["Our DFT code projects the states on free atoms' orbitals, made orthogonal by Löwdin's method, and our own script averages over energy, so counts and shares are approximate.", "A shell's centre is the mean energy of the middle 80% of its filled states, over all its element's atoms, and its marks are the means around their 10% and 90% points. Its count includes its share of the bonds, so a formally empty shell has one too.", "In our tests against measurement (in arXiv:1505.05245 and arXiv:2007.11150), r²SCAN put the d states of Zn and Cd 1.6 to 3.2 eV too high.", "Energies are from the Fermi level, and states are counted down to −17 eV. A shell may have gaps between its marks, so its centre is a mean and needn't be a level. Weight in a distant band can pull a mark far out, and the centre too.", "Densities of states are of both spins, and are converged to about 5%, except beside narrow peaks and in dips. Those at the Fermi level are averaged over about 0.1 eV, so beside a steep edge they take in its tail.", "The rest of the states lies in shells that aren't named, such as most elements' outer s, or in no orbital, as between the atoms. Most metals' empty p shells aren't projected on, so their neighbours' counts and shares take in part of that weight.", "These states are calculated without spin–orbit coupling, which would split Hf 5d.", "The remaining notes are on the crystal's structure and ground state.", "r²SCAN can give a metal moments that are too large, or that the real one lacks, and can choose the wrong order."], "values": {"filled_shells": {"Hf 5d": {"electrons_per_atom": 3.4, "centre_eV": -1.65, "lower_mark_eV": -4.7, "upper_mark_eV": -0.3}, "Ti 3d": {"electrons_per_atom": 2.9, "centre_eV": -1.06, "lower_mark_eV": -2.4, "upper_mark_eV": -0.2}, "Zn 3d": {"electrons_per_atom": 9.9, "centre_eV": -7.26, "lower_mark_eV": -7.4, "upper_mark_eV": -7.1}}, "states_at_the_fermi_level_per_eV_per_atom": 0.65, "mean_states_per_eV_per_atom_in_ranges_from_the_fermi_level": {"−1.5 to 0 eV": 0.95, "−0.3 to 0 eV": 1.04, "0 to 0.3 eV": 0.54, "0 to 1.5 eV": 0.66}, "shares_at_the_fermi_level_percent": {"Hf 5d": 57, "Ti 3d": 21, "Zn 3d": 1, "the rest": 21}, "states_at_the_fermi_level_per_eV_per_atom_of_its_element": {"Hf 5d": 0.74, "Ti 3d": 0.81, "Zn 3d": 0.013}}, "structure": {"cell": {"a": 3.286, "c": 10.323}, "sites": [["Hf", "1a", 0, 0, 0], ["Hf", "2g", 0, 0, 0.3258], ["Ti", "1d", 0.5, 0.5, 0.5], ["Zn", "2h", 0.5, 0.5, 0.1626]], "relaxed_in": "r²SCAN", "starting_structure": "a calculated one from the Alexandria database"}, "ground_state": {"method": "r²SCAN", "program": "our DFT code", "energy_above_hull_meV_per_atom": 47, "magnetic_order": "antiferromagnetic"}, "notes_on_the_results": {"notes": ["Within 1.5 eV of the Fermi level the density of states, per eV and atom and averaged over about 0.1 eV, is highest (1.30) at −0.65 eV. It stays above half of that from −1.08 to −0.03 eV. Within 1.5 eV of the Fermi level it is lowest (0.42) at +0.30 eV."]}, "run_times": {"this_property": ["Our DFT code, r²SCAN single point with density of states (12 atoms, 256 k-points, 1,372-point k-mesh for the density of states, spin-polarised): 62 s on 16 vCPUs (Intel Xeon)."]}}